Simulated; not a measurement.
{"formula": "C10H8CdN6S2", "space_group": "Cmce", "property": "lattice thermal conductivity", "of": {"temperature_K": 600}, "method": {"name": "the phonons' Boltzmann equation with three-phonon, four-phonon and isotope scattering, and wave-like tunnelling between branches, on forces from r²SCAN+rVV10", "program": "The DFT code, phono3py 4.13 and FourPhonon 1.3, with our own scripts for the force constants", "known_error": "In our tests near 300 K, some in PBEsol, crystals that were too anharmonic for this method or had imaginary modes came out at 0.3 to 4 times the measured value."}, "notes": ["An element's sites are numbered in the order in which the structure lists them.", "Wavevectors q are in the reciprocal axes of the conventional cell. After ≡ comes the shortest equivalent one.", "The remaining notes are on the crystal's structure and ground state.", "The gap in r²SCAN+rVV10 is typically 20 to 30% too narrow, by our tests."], "caution": "Some of these results are doubtful; see the notes after them.", "structure": {"cell": {"a": 9.979, "b": 14.988, "c": 8.576}, "sites": [["Cd", "4a", 0, 0, 0], ["C", "8e", 0.25, 0.0363, 0.25], ["C", "8e", 0.25, 0.2147, 0.25], ["C", "8f", 0, 0.1217, 0.6983], ["C", "16g", 0.1719, 0.1665, 0.1468], ["N", "8f", 0, 0.1167, 0.8363], ["N", "16g", 0.1687, 0.0772, 0.1501], ["H", "8e", 0.25, 0.2868, 0.25], ["H", "8e", 0.25, 0.4639, 0.25], ["H", "16g", 0.1102, 0.1991, 0.0596], ["S", "8f", 0, 0.1307, 0.5114]], "relaxed_in": "r²SCAN+rVV10", "starting_structure": "a measured one from the Crystallography Open Database"}, "values": {"conductivity_W_per_m_K": null}, "ground_state": {"method": "r²SCAN+rVV10", "program": "dft", "energy_above_hull_meV_per_atom": 245, "magnetic_order": "none"}, "notes_on_the_results": {"notes": ["The conductivity isn't settled, since the calculation gives its phonons a mean width of 48.7% of their frequencies, counting none as over 100%, which is too wide for the method, whose limit is 8%. That width may be the method's error, since the crystal has stiff bonds, with phonons up to 3212 cm⁻¹, and where such bonds swing, as in a molecular ion, this method can overstate four-phonon scattering. Without four-phonon scattering, whose calculated rates are unsure once they are so high, the mean width would be 4.7%. The fitted force constants give no imaginary phonon.", "The mesh of phonons is too coarse for it. Much of the heat would pass by tunnelling between modes, which this method overestimates in a crystal of weakly bound layers, chains or molecules. The solution itself came to 1.98 W/(m K), as a mean over directions. That and the figures below may be far off, and count as no values. In our tests, crystals that were too anharmonic mostly came out at 0.4 to 0.9 times their measured conductivities, but CuI at 4 times. The force constants were fitted to the forces in 36 randomly displaced supercells, with Born charges found by perturbation theory with r²SCAN.", "By direction, the solution came to 0.83 W/(m K) along a, 2.89 along b and 2.21 along c. The lowest isn't settled, since much of it is tunnelling between modes, which this method overestimates across weakly bound layers or chains.", "The heat capacity is 2.34 MJ/(m³ K). In displacements as large as classical thermal motion's, the cubic forces are 19% of the harmonic ones. The strongest bonds set that figure, which says little of a loosely held atom. Over all the modes, most of which carry little heat, the phonons' widths are on average 48.7% of their frequencies, and would be 4.7% without four-phonon scattering. Four-phonon collisions make 74% of the scattering of those that carry the heat.", "Half of the heat is carried by phonons below 53 cm⁻¹, and nine tenths below 661, in a spectrum that reaches 3212 and whose widest gap runs from 2089 to 3152. Half is carried by free paths of over 0.35 nm, in modes that hold 1.6% of the heat capacity. Half is carried by phonons that are faster than 1.4 km/s, and half by those that live longer than 0.26 ps. These medians follow whichever modes still carry the heat, so more scattering can raise them.", "By frequency, in steps of 100 cm⁻¹ from zero, the shares of the heat are 65, 10, 1, 2, 10, 0, 5 and 1%, with 5% above 800. By branch, counted from the lowest at each wavevector, the first 6 carry 12, 8, 22, 3, 4 and 7%, and the other 156 together 44%.", "These are the 8 modes with the largest shares of the heat on this mesh of 90 wavevectors, each with its number of equivalent wavevectors, its frequency, speed and lifetime, and their joint share: branch 3 at q = (0, 1/3, 1/5), ×4, 32 cm⁻¹, 3.1 km/s, 1.1 ps, 13.2%; branch 3 at q = (0, 0, 1/5), ×2, 31 cm⁻¹, 3.2 km/s, 0.52 ps, 3.9%; branch 3 at q = (0, 1, 1/5), ×2, 34 cm⁻¹, 3.3 km/s, 0.62 ps, 3.5%; branch 2 at q = (1/3, 0, 0), ×2, 25 cm⁻¹, 1.8 km/s, 0.56 ps, 2.0%; branch 1 at q = (0, 1/3, 0), ×2, 9 cm⁻¹, 0.94 km/s, 3.0 ps, 1.8%; branch 1 at q = (0, 0, 1/5), ×2, 13 cm⁻¹, 1.6 km/s, 0.95 ps, 1.7%; branch 1 at q = (1/3, 0, 1/5), ×4, 23 cm⁻¹, 1.9 km/s, 0.27 ps, 1.6%; branch 58 at q = (1/3, 1/3, 1/5), ×8, 424 cm⁻¹, 1.0 km/s, 0.74 ps, 1.4%. The modes nearest Γ also stand for the longer waves that the mesh misses, so their shares, and those of the lowest frequencies, depend on the mesh. The four-phonon rates are sampled at random, so the lifetime and share of a mode that is scattered mostly that way can be far off.", "It would be 15% higher without four-phonon scattering, the same with one isotope of each element, and the same by relaxation times, which treat every collision as resisting the flow. Tunnelling between modes gives 98% of it, or 1.9 W/(m K), which is left out of the shares of the heat above. In grains of 100 nm, whose walls scatter every phonon, it is 1.98 W/(m K), or 100% as much. That includes 1.9 W/(m K) of tunnelling, which was calculated again with the walls' scattering added to the modes' widths. Of the heat in those grains, tunnelling aside, half is carried below 53 cm⁻¹ and nine tenths below 661, and the lowest three branches carry 42%. Tunnelling isn't calculated again for the mean values without four-phonon scattering and with one isotope of each element, but is held at 1.9 W/(m K).", "By the fitted force constants, the lowest optical mode at Γ is 36 cm⁻¹, with 39% of its kinetic energy on S, 32% on N (22% on N2) and 28% on C (13% on C1 and 11% on C4); and the lowest mode of the waves that double the cell, at the zone-boundary point q = (1, 0, 0) ≡ (0, 1, 0), is 13 cm⁻¹, moving the atoms mostly along c, with 33% of its kinetic energy on Cd, 27% on C, 21% on N (14% on N2) and 18% on S. Under 40 cm⁻¹ the fit can be off by tens of cm⁻¹, and can hide a weak instability. A mode can be low because its atoms are heavy, so these shares needn't show which atom is held most loosely.", "At 600 K its phonons are strongly damped. Heat then also shifts their frequencies, which is left out, and can change the value by a third or more. The widths and the four-phonon share may be too high, and the conductivity too low, since the crystal has stiff bonds, with phonons up to 3212 cm⁻¹, and where such bonds swing, as in a molecular ion, this method can overstate four-phonon scattering. Hydrogen's zero-point motion is large, and its effect on the force constants is left out. In our test, r²SCAN gave LiH 1.5 times its measured conductivity, and NaH 3 times a pressed pellet's.", "In its harmonic spectrum, by frozen waves, a mode at Γ or on the zone's boundary is too soft, beside the calculation's noise, to be sure of its frequency or that it's real.", "The remaining notes are on the crystal's structure and ground state.", "Its volume ends 6% smaller than in the measured structure from which it began. The calculation leaves out thermal and zero-point expansion."]}, "run_times": {"this_property": ["Drawing of randomly displaced supercells: 5 s on 4 vCPUs (AMD EPYC).", "r²SCAN+rVV10 single point, 40 runs: from 6 s (162 atoms, 2 k-points) to 48 s (270 atoms, 2 k-points) on 16 vCPUs, summing to 16 min.", "r²SCAN DFPT permittivity and Born charges with their ground state (54 atoms, 36 k-points, further k-points of its own for the field's response): 42 s on 16 vCPUs (Intel Xeon).", "phono3py and FourPhonon, phonon Boltzmann transport with three-phonon scattering and randomly sampled four-phonon processes, after a fit of force constants to given forces (54 atoms, 90 three-phonon q-points): 15 min on 16 vCPUs (Intel Xeon).", "Together these used 8.6 vCPU-hours."]}}